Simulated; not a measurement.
{"formula": "ZnGaAlF6", "space_group": "P312", "property": "electric field gradients and quadrupole couplings", "method": {"name": "r²SCAN", "program": "dft", "known_error": "In our tests on 74 crystals, 83 quadrupole couplings of various elements lay typically 10% from the measured ones, and within 25% four times in five, though small ones can be far off."}, "notes": ["The gradients are for atoms at rest. Vzz is the tensor's principal value of largest size. A coupling is the size of eQVzz/h, for the isotope's tabulated quadrupole moment Q (Stone, IAEA, INDC(NDS)-0833, 2021).", "The remaining notes are on the crystal's structure and ground state.", "The gap of a halide in r²SCAN is typically 25 to 35% too narrow, by our tests."], "structure": {"cell": {"a": 5.162, "c": 5.583}, "sites": [["Zn", "1a", 0, 0, 0], ["Ga", "1d", "1/3", "2/3", 0.5], ["Al", "1e", "2/3", "1/3", 0], ["F", "6l", 0.3644, 0.0572, 0.8156]], "relaxed_in": "r²SCAN", "starting_structure": "a calculated one from the Alexandria database"}, "values": {"sites": {"Zn": {"Vzz_1e21_V_per_m2": 2.49, "asymmetry": 0.0, "isotope": "67Zn", "quadrupole_coupling_size_MHz": 7.36, "highest_NQR_line_MHz": 2.21}, "Ga": {"Vzz_1e21_V_per_m2": -1.15, "asymmetry": 0.0, "isotope": "69Ga", "quadrupole_coupling_size_MHz": 4.74, "highest_NQR_line_MHz": 2.37}, "Al": {"Vzz_1e21_V_per_m2": 0.177, "asymmetry": 0.0, "Vzz_axis": "along c", "isotope": "27Al", "quadrupole_coupling_size_MHz": 0.627, "highest_NQR_line_MHz": 0.188}, "F": {"Vzz_1e21_V_per_m2": -6.24, "asymmetry": 0.73}}}, "ground_state": {"method": "r²SCAN", "program": "dft", "energy_above_hull_meV_per_atom": 118, "magnetic_order": "none"}, "notes_on_the_results": {"notes": ["By Löwdin's projections, Al's p orbital along the axis of Vzz holds 0.37 electrons, and the two across it 0.38 each on average. These counts move charge from anions to cations, so they compare only between sites with like neighbours, and to about 0.03 electron. In our tests an imbalance of under 0.2 electron followed the gradient poorly."]}, "run_times": {"this_property": ["r²SCAN single point with electric field gradients (9 atoms, 7×7×7 k-mesh): 12 s on 4 vCPUs (AMD EPYC).", "r²SCAN single point (9 atoms, 7×7×7 k-mesh): 13 s on 4 vCPUs (AMD EPYC).", "Together these used 1.7 vCPU-minutes."]}}